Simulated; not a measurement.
{"film": "amorphous In–Ga–Zn oxide (In:Ga:Zn = 4:2:3)", "defect": "one added O", "series": "Added O atoms in amorphous In–Ga–Zn oxide (In:Ga:Zn = 4:2:3), from site to site", "method": "Plane-wave PAW DFT in our DFT code, at the one k-point (¼, ¼, ¼) and at the film's own fixed lattice. r²SCAN found the structures, with the middle of a smooth cutoff at 330 eV in the searches and then at 540 eV. HSE06, DD-PBE0 and HISS are single points at those structures, at 510 eV. DD-PBE0 has 1/ε∞ = 0.267 of exact exchange, by the film's calculated ε∞, and HISS is a double range-separated hybrid. An even number of electrons was relaxed without spin, and then tested for a lower magnetic state in r²SCAN, but in the hybrids only at a peroxide's saddles with a narrow gap. \"HSE06, relaxed\" is no single point, but has each structure converged again in HSE06. At each charge DFT relaxed starting structures about the site. Where a first round of those gave a form of the wanted sort, with an even number of electrons, a learned potential proposed more. The lowest form of that sort was taken, which needn't be the lowest in the cell. Where hops were searched, it then settled, step by step, into any lower minimum that it reaches with its charge kept, either over less than 0.2 eV or, if that minimum is no hop away, by a way no higher than its lowest hop. The film wasn't annealed about it. At −2 the added O is an oxide ion like the rest, and is taken to be the one that is left over when all O are matched to the perfect film's sites by the least movement. At 0 two O are bonded, as a peroxide. The first starts lay within about 3.5 Å of the chosen O, and were followed wherever they relaxed to. The charge −1, which has one hole within 4.2 Å of the added O, was searched from their forms. A single hole counts as trapped if two atoms have at least 0.45 of its spin in r²SCAN, by Hirshfeld's moments. r²SCAN tends to spread a hole, and to distort the film too little about it. It may find none where a hybrid would, and the hybrids' single points may bind one too weakly. That, or a missed form, would make the correlation energy U too low. So a hole was also relaxed in HSE06 directly, with the metals pushed back from one O near the defect, and the spin set there. It began from r²SCAN's lowest minimum, or from the form with no hole, and r²SCAN's starts may include its result. In \"HSE06, relaxed\", levels and comparisons between sites take the lower of the two forms, unless that hole went over 4.2 Å away. Where it's over 0.1 eV the lower, those comparisons leave out the other methods' values that involve this charge, as a film's means always do. They leave out those values in every method where HSE06's hole didn't stay at the defect, and r²SCAN's lies over 0.2 eV above one that spread or went elsewhere. A formation energy has the Fermi level at the same method's conduction edge, counts O from ½O₂ at rest, and has Kumagai and Oba's correction for a charge's images. A level (q/q′) is the Fermi level at which those charges' lowest forms tie. Unless they say otherwise, levels are counted from the same method's conduction edge in the perfect cell, with its atoms at rest, so a positive one is in the band. The valence edge is that cell's highest filled level, and a level under it means that the holes would rather be in the band. Two charges' forms may lie at different places, and what is calculated from both then includes the energy of that move. The edges are from a 2×2×2 mesh through Γ. Electrons that spread over more than a quarter of the atoms are the band's, and give no value. Atoms' charges and spins, lengths and harmonic wavenumbers are r²SCAN's, the last with all but the defect's own atoms held. A free energy adds the ideal gases, those atoms' modes and an O₂'s spin states, less the chosen O's three modes for each O of the film that those atoms include or replace, and no other change in the film's vibrations or edges. To see whether the glass itself had relaxed, each of r²SCAN's forms was undone and relaxed, which can miss a gain. A form one hop away wasn't, and may include one. It's the end of a hop that was recorded, and others may end lower. In, Ga and Zn count as bonded to O, F or N within 2.65, 2.35 and 2.5 Å, and to Cl within 0.35 more. Two anions are bonded within 2.1 Å, or 2.3 with Cl. A metal's count of O leaves out an added O₂. Its bond to O is broken or made if it passes that length by 0.15 Å on both sides. Coordinates are in Å from the middle of the defect's anions, or from the O that has most of a lone hole, as are a form's distances to the chosen site and to other forms. The film's change leaves out any atom that is added or taken out, with its bonds.", "film's_making": "The film is modelled by 6 cubic, periodic and stoichiometric cells of 168 atoms, with no surface and no hydrogen of their own. A learned potential cooled each from a melt, at 10 K/ps from 1,900 to 700 K, at no pressure. 2 more of this film's cells were dropped for beginning to crystallise. r²SCAN relaxed the cells to zero pressure, though a cube keeps a shear stress of about 1 GPa, and aged them: it put a vacancy (neutral, and +2) or a proton at each O, or a hydride beside each metal atom, relaxed, undid that and relaxed again, and kept any form that was over 0.04 eV lower with no O–O or metal–metal bond. A wider search can still find lower ones. A sputtered or ALD film isn't made so, and its structure may differ.", "known_errors": "At 30 sites of ten such defects in three compositions, r²SCAN's search was repeated with up to twice the starts and other random shakes. Of their 55 forms, 51 kept their energy within 0.05 eV. The other four differed by 0.3 to 0.5 eV (20 to 35% of r²SCAN's mean gap), two each way, so a search can miss a lower form. In cells four times as large, relaxed again in r²SCAN at the lower cutoff and with no new search, 55 formation energies moved by 0.13 eV, and 39 levels by 0.12 (root mean squares; both about 9% of that gap). Those of charged added O, of two holes and of two trapped electrons moved by up to 0.5. At the same structures, 16 r²SCAN levels differed in VASP by 0.04 eV, and 47 formation energies by 0.08 (root mean squares; 3 and 6% of that gap). From each method's conduction edge, 27 two-electron levels of added O, and of N, F or Cl in an O's place, lay on average 0.60 eV higher in r²SCAN than in the RPA with G₀W₀'s edge, and 0.42 higher in HSE06 (20 and 14% of G₀W₀'s gap). DD-PBE0's and HISS's differed from the RPA's by 2 and 4% of it (root mean squares).", "lab_check": "No energy or level of this defect in an amorphous film was compared with a measurement, so those and their trends with composition are unchecked. We found no sound measured energy of a peroxide of In, Ga or Zn. In crystals, the enthalpies of making Li₂O₂, SrO₂ and BaO₂ from their metals' oxides and O₂ were compared with measured ones, at 298 K and with r²SCAN's harmonic modes. HSE06's were too high by 0.29 eV for each added O (a root mean square; 49% of their size), which misses our bar of 0.2 eV, DD-PBE0's by 49%, HISS's by 41% and r²SCAN's by 27%. HSE06's changes between metals were off by 17% of the measured changes, within our bar of 50%. HSE06's gap of amorphous InGaZnO₄ is 21% under measured ones, and DD-PBE0's and HISS's are 8 to 9% over.", "cell": {"atoms": "In32 Ga16 Zn24 O96", "side_Å": 12.91, "film's_density_g/cm³": 6.04}, "site": "cell 5, site 72, an O that was chosen at random, apart from its cell's others", "cell's_gap_eV": {"r²SCAN": 1.12, "HSE06": 2.2, "DD-PBE0": 3.06, "HISS": 3.15, "HSE06, relaxed": 2.27}, "calculated_static_permittivity_in_the_correction": 13.1, "charges": [{"charge": "0", "starting_structures": "45", "it_is": "a peroxide ion", "bonds": ["O–O at 1.478 Å"], "its_anions": [{"atom": "O", "its_metals_(and_how_many_O_each_has)": "In at 2.14 Å (5 O), In at 2.25 Å (6 O), In at 2.34 Å (6 O)", "Bader_charge_e": -0.76}, {"atom": "O", "its_metals_(and_how_many_O_each_has)": "In at 2.15 Å (6 O)", "Bader_charge_e": -0.65}], "from_the_chosen_site_Å": 3.55, "film's_change": {"furthest_move": "O by 0.28 Å"}, "atoms_within_3.5_Å_xyz": "O -0.40 0.41 -0.47; O 0.40 -0.41 0.47; In -1.90 1.11 0.89; In 0.25 -2.54 0.21; In -0.90 -0.57 -2.43; In 0.79 1.89 -1.85; O 2.61 1.32 -0.85; O 0.00 -2.37 -1.94; O -1.44 -0.04 2.74; O -1.86 -2.48 0.41; O 2.10 0.65 2.27; O 1.24 0.06 -2.97; O -0.80 2.64 1.90; O -1.26 1.58 -2.70; In 0.26 1.21 3.20; O 1.19 -2.31 2.27; Ga 2.96 1.54 0.90", "its_own_atoms'_wavenumbers_cm⁻¹": [881, 477, 415, 306, 266, 183], "highest_filled_Kohn–Sham_level,_where_it's_over_the_valence_edge_and_lies_at_the_defect,_from_the_conduction_edge_eV": {"HSE06, relaxed": -2.05}, "formation_energy_eV": {"r²SCAN": 0.77, "HSE06": 0.95, "DD-PBE0": 0.94, "HISS": 0.89, "HSE06, relaxed": 0.94}, "to_add_for_a_free_energy_eV": {"against": "0.2 bar of O₂"}}, {"charge": "−1", "starting_structures": "14, of which 1 trapped their charge on other atoms", "its_anions": [{"atom": "O", "its_metals_(and_how_many_O_each_has)": "Zn at 2.03 Å (5 O), In at 2.18 Å (6 O)", "Bader_charge_e": -0.83, "spin": 0.76}], "atoms_with_at_least_0.1_of_the_hole's_spin": [{"atom": "O", "its_metals_(and_how_many_O_each_has)": "Zn at 2.03 Å (5 O), In at 2.18 Å (6 O)", "Bader_charge_e": -0.83, "spin": 0.76, "is_the_defect's_own_atom": true}, {"atom": "O", "its_metals_(and_how_many_O_each_has)": "In at 2.08 Å (5 O), In at 2.14 Å (5 O), In at 2.15 Å (6 O), In at 2.27 Å (6 O)", "Bader_charge_e": -1.24, "spin": 0.1, "from_the_first_Å": 2.44, "is_the_defect's_own_atom": false}], "from_the_chosen_site_Å": 2.63, "film's_change": {"furthest_move": "In by 0.36 Å", "bonds_broken": "1 In–O", "bonds_made": "1 In–O and 1 Ga–O"}, "atoms_within_3.5_Å_xyz": "O 0.00 0.00 0.00; Zn -1.91 -0.40 0.58; In 1.49 -1.59 0.08; O 1.74 -0.03 1.71; O -2.41 0.17 -1.16; In 1.55 1.56 -1.53; O 2.35 -0.42 -1.40; O -1.46 -0.44 2.54; Zn -0.07 -1.12 -2.77; O 0.47 -2.56 -1.50; O 0.09 0.79 -2.90; In 0.26 0.74 2.94; O -0.48 2.37 1.87; O -0.10 3.03 -0.94; O -1.96 -2.56 0.53; O 2.27 2.46 0.28; Ga 0.67 3.25 0.75; O 0.73 -2.73 2.01", "formation_energy_eV": {"r²SCAN": 0.52, "HSE06": 0.72, "DD-PBE0": 0.33, "HISS": 0.22, "HSE06, relaxed": 0.68}, "of_which_the_images'_correction_in_r²SCAN_eV": 0.11, "the_hole_as_it_relaxed_in_HSE06_directly,_with_that_method's_lengths_and_spins": {"its_anions": [{"atom": "O", "its_metals_(and_how_many_O_each_has)": "Zn at 2.09 Å (5 O), In at 2.18 Å (6 O), In at 2.52 Å (6 O)", "spin": 0.84}], "atoms_with_at_least_0.1_of_the_hole's_spin": [{"atom": "O", "its_metals_(and_how_many_O_each_has)": "Zn at 2.09 Å (5 O), In at 2.18 Å (6 O), In at 2.52 Å (6 O)", "spin": 0.84, "is_the_defect's_own_atom": true}], "from_the_chosen_site_Å": 2.66, "from_the_other_charges'_forms_Å": {"0": 5.3, "−2": 0.3}, "film's_change": {"furthest_move": "Ga by 1.11 Å", "move_over_0.5_Å": "1 Ga and 1 O", "bonds_broken": "2 In–O and 1 Ga–O", "bonds_made": "2 In–O and 2 Ga–O"}, "formation_energy_eV": {"HSE06, relaxed": 0.63}}}, {"charge": "−2", "starting_structures": "39", "it_is": "an oxide ion", "its_anions": [{"atom": "O", "its_metals_(and_how_many_O_each_has)": "Zn at 1.93 Å (4 O), In at 2.11 Å (6 O), In at 2.20 Å (6 O), In at 2.55 Å (6 O)", "Bader_charge_e": -1.3}], "from_the_chosen_site_Å": 2.6, "film's_change": {"furthest_move": "Ga by 1.17 Å", "move_over_0.5_Å": "1 Ga, 4 O, 2 Zn and 1 In", "bonds_broken": "4 In–O, 1 Ga–O and 2 Zn–O", "bonds_made": "3 In–O and 4 Ga–O"}, "atoms_within_3.5_Å_xyz": "O 0.00 0.00 0.00; Zn -1.83 -0.54 0.26; In 1.29 -1.66 0.03; In 1.05 1.22 -1.49; In 0.18 0.62 2.46; O 1.95 -0.25 1.72; O 2.27 -0.54 -1.44; O -1.58 -0.56 2.24; O -2.60 -0.02 -1.37; O -0.58 2.37 1.70; O 2.07 2.33 0.08; O -0.15 0.52 -3.07; O -0.29 2.93 -1.09; O 0.34 -2.71 -1.57; Zn -0.23 -1.40 -2.95; Ga 0.55 3.27 0.56; O -2.11 -2.64 0.40", "its_own_atoms'_wavenumbers_cm⁻¹": [579, 440, 299], "highest_filled_Kohn–Sham_level,_where_it's_over_the_valence_edge_and_lies_at_the_defect,_from_the_conduction_edge_eV": {"HSE06": -1.78, "DD-PBE0": -2.64, "HISS": -2.68, "HSE06, relaxed": -1.84}, "formation_energy_eV": {"r²SCAN": -0.12, "HSE06": -0.31, "DD-PBE0": -1.07, "HISS": -1.26, "HSE06, relaxed": -0.39}, "of_which_the_images'_correction_in_r²SCAN_eV": 0.35, "to_add_for_a_free_energy_eV": {"against": "0.2 bar of O₂"}}], "between_the_charges'_forms_in_r²SCAN_Å": {"0 and −1": 5.2, "0 and −2": 5.1, "−1 and −2": 0.3}, "levels_from_the_conduction_edge_eV": {"(0/−2)": {"r²SCAN": -0.44, "HSE06": -0.63, "DD-PBE0": -1.01, "HISS": -1.08, "HSE06, relaxed": -0.67}, "(0/−1)": {"r²SCAN": -0.25, "HSE06": -0.23, "DD-PBE0": -0.61, "HISS": -0.67, "HSE06, relaxed": -0.32}, "(−1/−2)": {"r²SCAN": -0.64, "HSE06": -1.03, "DD-PBE0": -1.4, "HISS": -1.48, "HSE06, relaxed": -1.02}}, "those_levels_over_the_valence_edge_eV": {"(0/−2)": {"r²SCAN": 0.68, "HSE06": 1.57, "DD-PBE0": 2.06, "HISS": 2.07, "HSE06, relaxed": 1.6}, "(0/−1)": {"r²SCAN": 0.88, "HSE06": 1.97, "DD-PBE0": 2.45, "HISS": 2.47, "HSE06, relaxed": 1.95}, "(−1/−2)": {"r²SCAN": 0.48, "HSE06": 1.17, "DD-PBE0": 1.66, "HISS": 1.66, "HSE06, relaxed": 1.25}}, "correlation_energy_U,_the_second_electron's_level_less_the_first's_eV": {"r²SCAN": -0.39, "HSE06": -0.8, "DD-PBE0": -0.79, "HISS": -0.81, "HSE06, relaxed": -0.7}, "stablest_of_these_charges_at_the_conduction_edge,_before_any_hop": {"r²SCAN": "−2", "HSE06": "−2", "DD-PBE0": "−2", "HISS": "−2", "HSE06, relaxed": "−2"}, "those_methods_agree_on_it": true, "notes": ["At charge −2, this is the form into which it settled while its hops were searched, 0.14 eV under the first search's lowest in r²SCAN.", "At charge 0, this is the form into which it settled while its hops were searched, 0.04 eV under the first search's lowest in r²SCAN.", "At charge −2, the film doesn't go back once the defect is undone, but in r²SCAN stays 0.26 eV over where it began."], "note_on_the_runs": "A run of rough relaxations has up to four, with the time of all and the steps of the longest.", "run_times": ["rough r²SCAN relaxations of a search, in our DFT code, 44 runs (168 to 169 atoms): 81 to 1,476 s each on 4 vCPUs (AMD EPYC, Intel Xeon).", "relaxations with a learned potential, and not DFT, 2 runs (169 atoms): 7 to 10 s each on one shared H100.", "r²SCAN relaxation and single point, in our DFT code, 10 runs (168 to 169 atoms): 213 to 914 s each on 8 vCPUs (AMD EPYC, Intel Xeon).", "single points in HSE06, DD-PBE0, HISS, with the search for lower states, in our DFT code, 5 runs (169 atoms): 40 to 106 s each on one H100.", "HSE06 relaxation and single point, in our DFT code, 6 runs (169 atoms): 22 to 63 s each on one H100.", "r²SCAN force constants by finite differences, in our DFT code, 5 runs (168 to 169 atoms): 179 to 1,471 s each on 8 vCPUs (AMD EPYC, Intel Xeon).", "the molecule O₂ in each method, in our DFT code (2 atoms): 291 s on 8 vCPUs (AMD EPYC).", "HSE06 relaxation and single point, in our DFT code, 2 runs (169 atoms): 2,618 to 4,436 s each on 16 vCPUs (Intel Xeon).", "single points in HSE06, DD-PBE0, HISS, with the search for lower states, in our DFT code (169 atoms): 1,503 s on 16 vCPUs (Intel Xeon).", "rough r²SCAN relaxations of a search, in our DFT code (168 atoms): 48 s on 8 vCPUs (AMD EPYC).", "single points in HSE06, DD-PBE0, HISS, with the search for lower states, in our DFT code (168 atoms): 76 s on one H200.", "HSE06 relaxation and single point, in our DFT code (168 atoms): 23 s on one H200.", "single points in r²SCAN, HSE06, DD-PBE0, HISS, with the search for lower states, in our DFT code (168 atoms): 124 s on one H200.", "single points in HSE06, with the search for lower states, in our DFT code (168 atoms): 43 s on one H200."]}